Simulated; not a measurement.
{"formula": "Pd12Au6Sn", "space_group": "R-3", "property": "orbital make-up of the electronic states", "method": {"name": "r²SCAN, with Löwdin's projections of the states", "program": "our DFT code", "known_error": "In our tests on 61 crystals, our DFT code and VASP agreed within 0.05 eV on a centre and 1 point on a share nine times in ten, but another choice of orbitals often changes a share by 10 to 60% of itself, and typically moves a centre by 0.1 eV, or by 0.3 for an early metal's d and 0.7 for a metal's p."}, "notes": ["Our DFT code projects the states on free atoms' orbitals, made orthogonal by Löwdin's method, and our own script averages over energy, so counts and shares are approximate.", "A shell's centre is the mean energy of the middle 80% of its filled states, over all its element's atoms, and its marks are the means around their 10% and 90% points. Its count includes its share of the bonds, so a formally empty shell has one too.", "Energies are from the Fermi level, and states are counted down to −12 eV, or −17 for Sn 5s and Sn 5p. A shell may have gaps between its marks, so its centre is a mean and needn't be a level. Weight in a distant band can pull a mark far out, and the centre too.", "Densities of states are of both spins, and are converged to about 5%, except beside narrow peaks and in dips. Those at the Fermi level are averaged over about 0.1 eV, so beside a steep edge they take in its tail.", "The rest of the states lies in shells that aren't named, such as most elements' outer s, or in no orbital, as between the atoms. Most metals' empty p shells aren't projected on, so their neighbours' counts and shares take in part of that weight.", "These states are calculated without spin–orbit coupling, which would split Au 5d and Sn 5p."], "values": {"filled_shells": {"Pd 4d": {"electrons_per_atom": 9.4, "centre_eV": -2.24, "lower_mark_eV": -4.6, "upper_mark_eV": -0.5}, "Au 5d": {"electrons_per_atom": 9.7, "centre_eV": -4.01, "lower_mark_eV": -5.6, "upper_mark_eV": -1.4}, "Sn 5s": {"electrons_per_atom": 1.3, "centre_eV": -8.28, "lower_mark_eV": -9.0, "upper_mark_eV": -2.9}, "Sn 5p": {"electrons_per_atom": 2.4, "centre_eV": -4.13, "lower_mark_eV": -5.7, "upper_mark_eV": -1.6}}, "states_at_the_fermi_level_per_eV_per_atom": 0.57, "mean_states_per_eV_per_atom_in_ranges_from_the_fermi_level": {"−1.5 to 0 eV": 1.65, "−0.3 to 0 eV": 1.07, "0 to 0.3 eV": 0.39, "0 to 1.5 eV": 0.31}, "shares_at_the_fermi_level_percent": {"Pd 4d": 79, "Au 5d": 7, "Sn 5p": 2, "Sn 5s": 1, "the rest": 11}, "states_at_the_fermi_level_per_eV_per_atom_of_its_element": {"Pd 4d": 0.71, "Au 5d": 0.13, "Sn 5s": 0.067, "Sn 5p": 0.22}}, "structure": {"cell": {"a": 12.295, "c": 6.931}, "sites": [["Pd", "18f", 0.0176, 0.1391, 0.6683], ["Pd", "18f", 0.072, 0.5617, 0.6663], ["Au", "18f", 0.0339, 0.2791, 0.3341], ["Sn", "3a", 0, 0, 0]], "relaxed_in": "r²SCAN", "starting_structure": "a calculated one from the Alexandria database"}, "ground_state": {"method": "r²SCAN", "program": "our DFT code", "energy_above_hull_meV_per_atom": 3, "magnetic_order": "none"}, "notes_on_the_results": {"notes": ["Within 1.5 eV of the Fermi level the density of states, per eV and atom and averaged over about 0.1 eV, is highest (2.02) at −0.55 eV. Within 1.5 eV of the Fermi level it is lowest (0.24) at +0.95 eV."]}, "run_times": {"this_property": ["Our DFT code, r²SCAN single point with density of states (19 atoms, 6×6×6 k-mesh, 12×12×12 k-mesh for the density of states): 2.5 min on 16 vCPUs (Intel Xeon)."]}}